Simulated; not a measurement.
{"formula": "ScNiRuIn", "space_group": "F-43m", "property": "orbital make-up of the electronic states", "method": {"name": "r²SCAN, with Löwdin's projections of the states", "program": "our DFT code", "known_error": "In our tests on 61 crystals, our DFT code and VASP agreed within 0.05 eV on a centre and 1 point on a share nine times in ten, but another choice of orbitals often changes a share by 10 to 60% of itself, and typically moves a centre by 0.1 eV, or by 0.3 for an early metal's d and 0.7 for a metal's p."}, "notes": ["Our DFT code projects the states on free atoms' orbitals, made orthogonal by Löwdin's method, and our own script averages over energy, so counts and shares are approximate.", "A shell's centre is the mean energy of the middle 80% of its filled states, over all its element's atoms, and its marks are the means around their 10% and 90% points. Its count includes its share of the bonds, so a formally empty shell has one too.", "Energies are from the Fermi level, and states are counted down to −12 eV, or −17 for Sc 3d, In 5s and In 5p. A shell may have gaps between its marks, so its centre is a mean and needn't be a level. Weight in a distant band can pull a mark far out, and the centre too.", "Densities of states are of both spins, and are converged to about 5%, except beside narrow peaks and in dips. Those at the Fermi level are averaged over about 0.1 eV, so beside a steep edge they take in its tail.", "The rest of the states lies in shells that aren't named, such as most elements' outer s, or in no orbital, as between the atoms. Most metals' empty p shells aren't projected on, so their neighbours' counts and shares take in part of that weight.", "The d shell of Sc is wide enough to take in part of the neighbours' states, so its weight in the filled states and at the Fermi level can be too high.", "These states are calculated without spin–orbit coupling, which would split In 5p."], "values": {"filled_shells": {"Sc 3d": {"electrons_per_atom": 1.8, "centre_eV": -2.32, "lower_mark_eV": -5.2, "upper_mark_eV": -0.6}, "Ni 3d": {"electrons_per_atom": 8.9, "centre_eV": -2.04, "lower_mark_eV": -3.0, "upper_mark_eV": -1.2}, "Ru 4d": {"electrons_per_atom": 7.6, "centre_eV": -1.97, "lower_mark_eV": -3.8, "upper_mark_eV": -0.9}, "In 5s": {"electrons_per_atom": 1.1, "centre_eV": -6.66, "lower_mark_eV": -8.0, "upper_mark_eV": -2.7}, "In 5p": {"electrons_per_atom": 2.4, "centre_eV": -3.27, "lower_mark_eV": -5.1, "upper_mark_eV": -1.0}}, "states_at_the_fermi_level_per_eV_per_atom": 0.3, "mean_states_per_eV_per_atom_in_ranges_from_the_fermi_level": {"−1.5 to 0 eV": 1.05, "−0.3 to 0 eV": 0.16, "0 to 0.3 eV": 0.52, "0 to 1.5 eV": 0.6}, "shares_at_the_fermi_level_percent": {"Ni 3d": 31, "Ru 4d": 26, "Sc 3d": 19, "In 5p": 15, "In 5s": 1, "the rest": 9}, "states_at_the_fermi_level_per_eV_per_atom_of_its_element": {"Sc 3d": 0.22, "Ni 3d": 0.37, "Ru 4d": 0.31, "In 5s": 0.006, "In 5p": 0.18}}, "structure": {"cell": {"a": 6.316}, "sites": [["Sc", "4a", 0, 0, 0], ["Ni", "4c", 0.25, 0.25, 0.25], ["Ru", "4d", 0.75, 0.75, 0.75], ["In", "4b", 0.5, 0.5, 0.5]], "relaxed_in": "r²SCAN", "starting_structure": "a calculated one from the Open Quantum Materials Database"}, "ground_state": {"method": "r²SCAN", "program": "our DFT code", "energy_above_hull_meV_per_atom": 15, "magnetic_order": "none"}, "notes_on_the_results": {"notes": ["Within 1.5 eV of the Fermi level the density of states, per eV and atom and averaged over about 0.1 eV, is highest (2.76) at −1.40 eV. It stays above half of that from −2.68 to −1.12 eV, which reaches beyond those 1.5 eV. Within 1.5 eV of the Fermi level it is lowest (0.13) at −0.20 eV."]}, "run_times": {"this_property": ["Our DFT code, r²SCAN single point with density of states (4 atoms, 10×10×10 k-mesh, 18×18×18 k-mesh for the density of states): 24 s on 4 vCPUs (Intel Xeon)."]}}